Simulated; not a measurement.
{"formula": "Sc2AsTe", "space_group": "R3m", "property": "optical response and colour of a metal", "method": {"name": "r²SCAN", "program": "dft", "known_error": "In our tests on 21 metals, its reflectance near 633 nm missed the measured one by 4 percentage points in the median, but by 19 to 28 in copper, TiN and AuAl₂, and in an earlier test by 38 in VN."}, "notes": ["The spectrum is that of independent particles, without local fields or spin–orbit coupling. The free electrons' damping isn't calculated, but taken as 0.1 eV. The transitions between bands are smeared by 0.1 eV, and their lifetimes, which would smooth peaks and dips, are left out.", "A reflectance is a flat surface's at normal incidence, and the colour is that of its mirror reflection in daylight. They and ε are means over polarisations. The film is free-standing and has that mean ε, and the sunlight is AM1.5G. The sphere is far smaller than the wavelength, and a value for a range is a mean over photon energy.", "The lowest plasmon is taken as the first energy at which ε₁ rises through zero with an ε₂ under 2, or under 5 if that zero is sharp. The strongest peak of energy loss can lie far higher."], "caution": "The crystal's structure or ground state is in some doubt; see the notes after the results.", "values": {"unscreened_plasma_energy_of_free_electrons_eV": 2.88, "least_unscreened_plasma_energy_over_polarisations_eV": 1.37, "polarisation_of_plasmon_and_onset": "across c", "lowest_plasmon_eV": 0.81, "interband_onset_eV": 0.83, "width_of_clear_window_above_plasmon_eV": 0.02, "reflectance_percent": {"450 nm": 38, "550 nm": 38, "633 nm": 39, "650 nm": 39}, "permittivity_at_633_nm": {"ε1": 10, "ε2": 12}, "interband_ε2": {"0.5 eV": 0.0, "0.75 eV": 0.38, "1 eV": 5.6, "1.25 eV": 10, "1.5 eV": 12, "2 eV": 12, "3 eV": 11, "5 eV": 8.3}, "colour_CIELAB": {"L*": 68, "a*": -1, "b*": -1, "C*": 1}, "sunlight_absorbed_by_an_opaque_piece_percent": 60, "daylight_through_a_10_nm_film_percent": 35, "width_of_hyperbolic_range_eV": 0.42, "absorption_of_a_small_sphere_in_water_um2_per_um3": {"400 to 700 nm": 12, "700 to 1350 nm": 4.9}, "mean_interband_ε2_from_800_to_2500_nm": 5.9}, "structure": {"cell": {"a": 3.932, "c": 20.615}, "sites": [["Sc", "3a", 0, 0, 0], ["Sc", "3a", 0, 0, 0.1909], ["As", "3a", 0, 0, 0.5928], ["Te", "3a", 0, 0, 0.763]], "relaxed_in": "r²SCAN", "starting_structure": "a calculated one from the Alexandria database"}, "ground_state": {"method": "r²SCAN", "program": "dft", "energy_above_hull_meV_per_atom": 82, "magnetic_order": "none"}, "notes_on_the_results": {"notes": ["The free electrons' plasma energy is 2.88 eV (3.4 across c and 1.4 along c). The plasmon is given for light polarised across c, where the crystal conducts best. With the transitions between bands, the lowest plasmon lies at 0.81 eV, where that polarisation's ε₁ rises through zero and ε₂, with the free electrons' part, is 2.9. With such a loss a zero counts only if its width is under a fifth of its energy, and this one's width is 0.10 eV, which depends on the assumed damping. By axis, the lowest plasmons are: 0.81 eV across c and none under 8 eV (a zero at 0.29 eV is too damped) along c.", "Up to 8 eV, the mean ε₂ of the transitions between bands has local peaks of 12 at 1.5 eV, 13 at 2.5 eV and 13 at 3.8 eV. For light polarised across c, the ε₂ of the transitions between bands first reaches 1 at 0.83 eV. It stays under 1 from the plasmon up to 0.83 eV, which is a clear window of 0.02 eV, less than the transitions are smeared by.", "At 633 nm, depending on the polarisation, it reflects 37% across c and 43% along c, a contrast of 6 points.", "Between 0.5 and 5 eV, a small sphere of it in water absorbs with its most prominent peak at 0.76 eV, where its cross-section for each volume is 19 μm² per μm³ and ε is −3.1 + 2.9i for the polarisation that absorbs most. By 5 eV that cross-section has risen further, to 50. The sphere's plasmon needs ε₁ near −3.5 and a small ε₂.", "From 0.34 eV to 0.76 eV the crystal is hyperbolic: ε₁ is negative for one polarisation and positive for another, and in both larger in size than ε₂. The loss matters least at 0.50 eV, where ε is −30 + 8.8i across c and 14 + 1.4i along c. Its lower end is set by the positive ε₁, and just beyond it ε is 4.2 + 4.8i along c. Its upper end is set by the negative ε₁, and just beyond it ε is −2.5 + 2.9i across c.", "The remaining notes are on the crystal's structure and ground state.", "The crystal lies 82 meV per atom above another structure of this formula, one built by analogy with a form of Sc₂AsSe, in space group P6_3/mmc."]}, "run_times": {"this_property": ["r²SCAN single point with independent-particle optics (4 atoms, 784 k-points, 64 bands, k·p interpolation between the k-points): 47 s on 4 vCPUs (AMD EPYC)."]}}